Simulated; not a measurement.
{"formula": "BiCoS2", "space_group": "R-3m", "property": "Bader charges", "method": {"name": "r²SCAN, with Bader's analysis of the density", "program": "our DFT code", "known_error": "In our tests on over 100 crystals, our DFT code's and VASP's mean charges of an element differed by 0.01 e in the median, and by about 0.3 e at most, in perchlorates, where our DFT code's match a calculation with all the electrons."}, "notes": ["A Bader charge is not an oxidation state: in a salt it's usually smaller, and in an alloy it also counts how the atoms share the space.", "Our own script averages the atoms' charges, and gives any maximum of the density on a bond between two like atoms of a non-metal or metalloid to those atoms.", "Electrons between the atoms, as in an electride, count as an atom's unless the density has a maximum there.", "The values leave out spin–orbit coupling."], "values": {"mean_charges_e": {"Bi": 0.45, "Co": 0.81, "S": -0.63}, "mean_basin_volumes_Å3": {"Bi": 29.3, "Co": 9.2, "S": 20.4}}, "structure": {"cell": {"a": 3.402, "c": 23.742}, "sites": [["Bi", "3a", 0, 0, 0], ["Co", "3b", 0, 0, 0.5], ["S", "6c", 0, 0, 0.1191]], "relaxed_in": "r²SCAN", "starting_structure": "a calculated one from the Alexandria database"}, "ground_state": {"method": "r²SCAN", "program": "our DFT code", "energy_above_hull_meV_per_atom": 39, "magnetic_order": "none"}, "run_times": {"this_property": ["Our DFT code, r²SCAN single point with Bader charges (4 atoms, 3,200 k-points): 22 s on 4 vCPUs (AMD EPYC)."]}}